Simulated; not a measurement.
{"formula": "MgVSn4", "space_group": "I4/mcm", "property": "electric field gradients and quadrupole couplings", "method": {"name": "r²SCAN", "program": "dft", "known_error": "In our tests on 74 crystals, none a known magnet or with a U, 83 quadrupole couplings lay typically 10% from the measured ones, but small ones can be far off, and in four salts with nearly degenerate d orbitals Fe's Mössbauer splittings were mostly 1.6 to 3 times too large."}, "notes": ["The gradients are for atoms at rest. Vzz is the tensor's principal value of largest size. A coupling is the size of eQVzz/h, for the isotope's tabulated quadrupole moment Q (Stone, IAEA, INDC(NDS)-0833, 2021).", "Spin–orbit coupling is left out, which can move the gradients at and beside Sn. In our tests it moved some heavy elements' by next to nothing, and Bi's in Bi₂Se₃ by over half.", "The gradients are those of the magnetic state, whose order, uneven filling of the orbitals or slight distortion can give a site a gradient or an asymmetry that the structure's symmetry forbids. Where it makes a site's atoms differ, the largest is given. An NQR line leaves out the hyperfine field of that order, which would split it.", "The remaining notes are on the crystal's structure and ground state.", "r²SCAN puts grey tin, the reference for Sn, about 0.1 eV per atom too far below white tin, the metal (against the real difference in Mehl et al., arXiv:2010.07168). So a metal's formation energy can be about 0.1 eV too high for each Sn atom, as our fit to measured intermetallics also finds, with a wide scatter. That changes its energy above the hull only where elemental Sn is a competing phase.", "r²SCAN can give a metal moments that are too large, or that the real one lacks, and can choose the wrong order."], "caution": "Some of these results are doubtful; see the notes after them.", "values": {"sites": {"Mg": {"Vzz_1e21_V_per_m2": -1.45, "asymmetry": 0.0, "isotope": "25Mg", "quadrupole_coupling_size_MHz": 6.99, "highest_NQR_line_MHz": 2.1}, "V": {"Vzz_1e21_V_per_m2": 0.59, "asymmetry": 0.0, "Vzz_axis": "along c (towards a neighbouring Mg)", "isotope": "51V", "quadrupole_coupling_size_MHz": 0.737, "highest_NQR_line_MHz": 0.158}, "Sn": {"Vzz_1e21_V_per_m2": -15.1, "asymmetry": 0.41}}}, "structure": {"cell": {"a": 6.901, "c": 11.62}, "sites": [["Mg", "4c", 0, 0, 0], ["V", "4a", 0, 0, 0.25], ["Sn", "16l", 0.156, 0.656, 0.1379]], "relaxed_in": "r²SCAN", "starting_structure": "a calculated one from the Alexandria database"}, "ground_state": {"method": "r²SCAN", "program": "dft", "energy_above_hull_meV_per_atom": 85, "magnetic_order": "ferromagnetic"}, "notes_on_the_results": {"notes": ["By Löwdin's projections, V's d orbitals hold 4.03 electrons, and dxy + dx²−y² − (dxz + dyz)/2 − dz² is −0.08, with z along the axis of Vzz. These counts move charge from anions to cations, so they compare only between sites with like neighbours, and to about 0.03 electron. A positive imbalance makes Vzz more positive, but uneven p orbitals, which aren't counted, often outweigh it.", "At Mg and Sn, a coarser mesh of k-points may change the gradient by up to a quarter, or by 0.04 × 10²¹ V/m² where it is small."]}, "run_times": {"this_property": ["r²SCAN single point with electric field gradients, 2 runs (12 atoms, spin-polarised): 23 s (7×7×7 k-mesh) and 37 s (9×9×9 k-mesh) on 16 vCPUs (AMD EPYC).", "r²SCAN single point (12 atoms, 400 k-points, spin-polarised): 39 s on 16 vCPUs (AMD EPYC).", "Together these used 26 vCPU-minutes."]}}